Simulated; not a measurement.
{"fragment": "CHNH", "formula": "CH2N", "face": "ScSi(010)", "about": "Part of a network of reactions for the thermal atomic layer deposition of ScSi on itself. The slab was cut from the crystal at rev-vdW-DF2's lattice (a = 3.975, b = 9.870, c = 3.658 Å), and is 7.6 Å thick, with its lowest 50% of atoms held and Sc and Si outermost. In rev-vdW-DF2 it had the lowest surface energy of 26 endings of 9 low-index faces that aren't polar, each in its smallest cell, at chemical potentials midway between those of the film's equilibria with its two neighbouring solids. In rev-vdW-DF2's tests of this slab with Cl, CO and an adatom, a finer k-mesh than the energies' moved an energy of adsorption by up to 0.01 eV (0.6%), a wider cell (where the site was the same) by 0.007 eV (0.3%), and more held layers by 0.02 eV (1.1%), where the percentages are of those energies' mean size. Its low work function can bring the program's warning of density in the vacuum, but 7.5 Å more vacuum moved the energies of HN(CH₃)₂, CH₃ and Br by at most 0.001 eV (0.1% of their binding).", "method": "Plane-wave PAW DFT. rev-vdW-DF2 made the structures and vibrations, from starts that learned potentials proposed, and r²SCAN+rVV10, optB88-vdW and RPBE are single points on those structures. optB88-vdW is close kin to rev-vdW-DF2, so their agreement shows little, and RPBE has no dispersion, so it binds large fragments too weakly. A star marks what is adsorbed. Each fragment is alone in its cell on a clean face, where a film that grows is crowded and rough. Energies are electronic, with no zero-point energy unless they say so. The slab is Sc32Si32, with its lowest 32 atoms held, in a cell of 1.16 nm² by 25 Å, with a dipole correction. Its k-mesh is 2×2 shifted for structures and 3×3 for energies, which are extrapolated from a Gaussian smearing of 0.2 eV. Each energy had a search for lower electronic states. rev-vdW-DF2's also tested for a magnet, and the other methods have spin only where it found one. Free molecules and solids were relaxed in rev-vdW-DF2 too, in cells and meshes of their own, and each method has one cutoff for them and the slab. Atoms count as bonded within 1.22 times the sum of their covalent radii plus 0.1 Å, and hollows of different stacking aren't told apart. Wavenumbers are with the slab held still, so by the reduced mass the stretch of a bond to one of its atoms is too low, by up to about half where that atom is much the lighter.", "search": "The learned potential PET-MAD relaxed 40 starts, which were made by docking it at random sites. It then tried 16 changes to the lowest. Another learned potential relaxed 96 more starts. DFT relaxed 3 of the proposed structures.", "known_errors": ["Against 9 binding energies of H, O and small molecules on Ru, Rh and Ir, derived from measurements, the mean absolute error was 0.33 eV (29% of the mean size) in rev-vdW-DF2, 0.49 (43%) in r²SCAN+rVV10, 0.33 (29%) in optB88-vdW and 0.29 (25%) in RPBE. In rev-vdW-DF2, all of them were too strong. RPBE's error is mostly that of NH₃ and two alkanes, which it binds too weakly or not at all. In rev-vdW-DF2, 7 differences between them of over 0.2 eV (0.61 on average) were 25% off, and 100% had the right sign. So rev-vdW-DF2 missed our pass mark (0.2 eV and 25%, with differences under 50% off and 85% right in sign). Trends between faces are barely tested. No measured case had a halogen, a precursor or a large ligand, or was on Mo or a compound.", "A random 75 early fragments were searched again, about three times as hard and from another seed. In rev-vdW-DF2 that found a state over 0.1 eV lower (3% of a mean formation energy) in 6 of them, by at most 0.8 eV. The larger ones among them had had about 50 to 65 starts on PET-MAD, where later ones have 112."], "formation_energy_eV": {"reaction": "CH4(g) + NH3(g) → CHNH* + 2.5 H2(g)", "rev-vdW-DF2": 1.02, "r²SCAN+rVV10": 1.22, "optB88-vdW": 0.93, "RPBE": 1.81, "range": "0.88 eV, 71% of their mean size (0.29 eV without RPBE)", "signs": "agree"}, "in_rev-vdW-DF2": {"bonded": "C to 2 Sc and 1 Si; N to 2 Sc", "bonds_to_the_slab_Å": {"C1–Si(s)": [1.85], "C1–Sc(s)": [2.59, 2.59], "N3–Sc(s)": [2.22, 2.22]}, "own_bonds_Å": {"C1–H2": 1.11, "C1–N3": 1.44, "N3–H4": 1.02}, "bader_charge_e": -1.8, "bader_charges_e": {"C1": -0.85, "H2": -0.05, "N3": -1.23, "H4": 0.34}, "work_function_eV": {"clean": 2.93, "with_it": 2.83}, "d_band_centre_of_the_bonded_atoms_when_clean_eV": 1.38, "largest_move_of_a_slab_atom_Å": 0.39, "wavenumbers_cm-1": "168 187 302 395 495 557 573 966 1020 1226 2797 3376", "poses_and_their_eV_above_it_on_the_structures_mesh": [["C to 2 Sc and 1 Si; N to 2 Sc", 0.0], ["C to 2 Sc; N to 1 Sc", 0.24]], "structure_Å": "C1 0.00 0.00 1.04; H2 -0.61 0.57 1.78; N3 0.99 -0.91 1.56; H4 1.03 -0.95 2.58; Si(s) -0.13 0.12 -0.80; Sc(s) 2.43 0.02 0.14; Sc(s) 0.19 -2.42 0.14"}, "run_times": ["a search for a fragment's poses with the learned potential PET-MAD (68 atoms): 107 s on 16 vCPUs (Intel Xeon).", "relaxations with a learned potential, and not DFT (68 atoms): 15 s on one shared H100.", "rev-vdW-DF2 relaxation of a slab, 4 runs (64 to 68 atoms): 66 to 205 s each on 16 vCPUs (Intel Xeon).", "rev-vdW-DF2 single point on a slab, with a search for lower electronic states, 3 runs (64 to 68 atoms): 26 to 242 s each on 16 vCPUs (AMD EPYC, Intel Xeon).", "r²SCAN+rVV10 single point on a slab, with a search for lower electronic states, 2 runs (64 to 68 atoms): 99 to 177 s each on 16 vCPUs (AMD EPYC).", "optB88-vdW single point on a slab, with a search for lower electronic states, 2 runs (64 to 68 atoms): 34 to 76 s each on 16 vCPUs (AMD EPYC).", "RPBE single point on a slab, with a search for lower electronic states, 2 runs (64 to 68 atoms): 48 to 56 s each on 16 vCPUs (AMD EPYC, Intel Xeon).", "rev-vdW-DF2 force constants of an adsorbate by finite differences in the DFT code (68 atoms): 581 s on 16 vCPUs (Intel Xeon)."]}